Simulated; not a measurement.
{"formula": "Ba3Si4P6", "space_group": "P2_1/m", "property": "refractive index and optical absorption", "method": {"name": "r²SCAN by independent particles, moved to HSE06's gap, without excitons, local fields, phonons or spin–orbit coupling", "program": "dft", "known_error": "In our tests on 54 crystals with direct gaps over 1.2 eV, it missed the refractive index measured below the gap by 3% on average, while Abbe numbers were about a quarter too high, and absorption near the edge was often only half the measured."}, "notes": ["The onsets share the error of HSE06's gap. In our tests on 150 semiconductors to which it gave 1 to 4 eV, HSE06 missed the measured gap by 0.3 eV on average, and was up to about 1 eV too narrow in ionic ones.", "Coordinates of k are in the reciprocal axes of the conventional cell."], "caution": "Some of these results are doubtful; see the notes after them.", "structure": {"cell": {"a": 7.549, "b": 7.334, "c": 11.596, "beta": 99.35}, "sites": [["Ba", "2e", 0.0016, 0.25, 0.0065], ["Ba", "2e", 0.4123, 0.25, 0.6478], ["Ba", "2e", 0.9084, 0.25, 0.6373], ["Si", "2e", 0.3229, 0.25, 0.2974], ["Si", "2e", 0.8261, 0.25, 0.2973], ["Si", "4f", 0.4773, 0.5786, 0.9098], ["P", "2e", 0.1035, 0.25, 0.4129], ["P", "2e", 0.6032, 0.25, 0.4133], ["P", "4f", 0.2025, 0.5021, 0.8177], ["P", "4f", 0.2938, 0.0023, 0.1823]], "relaxed_in": "r²SCAN", "starting_structure": "a measured one from the Crystallography Open Database"}, "values": {"refractive_index_at_long_wavelengths": 2.93, "electronic_permittivity": 8.58, "refractive_index_at_589_nm": 3.33, "refractive_index_at_589_nm_by_polarisation": {"along b": 3.27, "nearly perpendicular to the ab plane": 3.27, "at 4° from a": 3.44}, "birefringence_at_long_wavelengths": 0.165, "birefringence_at_589_nm": 0.172, "abbe_number": null, "onset_of_direct_absorption_at_1_per_μm_eV": 1.98, "onset_above_band_gap_eV": 0.9, "onset_of_direct_absorption_at_10_per_μm_eV": 2.72, "direct_absorption_at_589_nm_per_μm": 1.9, "efficiency_of_an_ideal_solar_cell_0.5_μm_thick_by_direct_absorption_percent": 12.0}, "ground_state": {"method": "r²SCAN", "program": "dft", "energy_above_hull_meV_per_atom": 0, "magnetic_order": "none"}, "notes_on_the_results": {"notes": ["Every transition is moved up by 0.39 eV, which makes the least direct gap 1.08 eV, as in HSE06. That is also its band gap.", "The transition across r²SCAN's least direct gap, at the zone-boundary point k = (0, 0, 0.5), is forbidden or nearly so: its Kane energy 2|p|²/m is under 0.01 eV. The first transition at that point whose mean Kane energy is 1 eV or more lies 1.51 eV higher.", "Direct absorption that is under 1 per μm, but can still matter in a thick piece, begins at the least direct gap of 1.08 eV.", "Some polarisation reaches 1 per μm at 1.88 eV, and at 2.01 eV all of them do, a spread of 0.13 eV.", "Up to 8 eV, the mean ε₂, smoothed, has a peak of 15 at 5.2 eV.", "Light of 589 nm lies above the direct gap, so the index there is the real part of a complex one, which we haven't tested and which can change fast with the wavelength. The mean index rises by 0.3664 from 656 to 486 nm, for an Abbe number of 6.4, which doesn't count, since the crystal absorbs at or near those wavelengths.", "Sunlight (AM1.5G) offers 44.6 mA/cm² above the band gap of 1.08 eV, of which a film 500 nm thick on a mirror, with no reflection at its front, absorbs 17.2. With only the radiative loss of a perfect absorber with that gap, a film's efficiency would be 12.0%.", "The remaining notes are on the crystal's structure and ground state.", "At its size, the gap in r²SCAN is typically 20 to 40% too narrow, by our tests, and can be under half the real one."]}, "run_times": {"this_property": ["HSE06 single point with band energies (26 atoms, 24 k-points, bands at 1 k-point): 2.0 min on 32 vCPUs (AMD EPYC).", "r²SCAN single point with independent-particle optics, 2 runs (26 atoms, 48 k-points): 26 s (1 k-point for the optics, 69 empty bands) and 6.3 min (146 empty bands) on 16 vCPUs.", "Together these used 2.9 vCPU-hours."]}}